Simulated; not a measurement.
{"film": "amorphous In–Ga–Zn oxide (In:Ga:Zn = 1:1:2)", "defect": "an oxygen vacancy", "method": "Plane-wave PAW DFT in VASP 6.6.1, with the potentials In_d, Ga_d_GW, Zn, O and H, at 450 eV, in a periodic amorphous cell of about 72 metal atoms, made self-consistent at the one k-point (¼, ¼, ¼). Each run begins with a rough one in PBEsol, which in a charged cell gives a BRMIX warning, as it starts from neutral atoms. Every run is a single point at a structure that r²SCAN relaxed in our DFT code, in a cell that a learned potential had quenched. A defect's structure is a minimum from a search about one site. It needn't be the lowest there, nor its charge the stable one. The cell has one defect for about 100 O, and a uniform background cancels any charge. Its O are matched to the perfect film's by the least movement, which also names any vacant site, and a distance from the defect is from the nearest of that site and its H. r²SCAN and LAK are meta-GGAs, and HSE06 is a screened hybrid. A hyperfine coupling, as ESR or ENDOR sees it, is between the cell's one unpaired electron and a nucleus, with the atoms at rest, scalar relativity and no spin–orbit coupling. It has an isotropic (Fermi contact) part and a dipolar one, and its principal values include both. The core's polarisation is included for O, and left out for the metals. The nuclear g-factors are 5.586 for ¹H, −0.758 for ¹⁷O, 1.231 for ¹¹⁵In, 1.344 for ⁶⁹Ga and 0.350 for ⁶⁷Zn, from PySCF's table. An atom's spin is that within its own sphere, so the atoms' spins add up to less than one, and H's small sphere holds only about 37% of a neutral H atom's. The spread is the share of the atoms over which the spin lies, by the participation ratio of their spins' sizes. The pattern's standard deviation is that in field of all the ESR lines together, resolved splittings included, from the couplings of all the cell's In, Ga and H, taken as those isotopes, over all directions, at a g of 2 and in a much greater field. It isn't one line's width, and where one nucleus gives most of it, ESR may see separate lines. In, Ga and Zn count as bonded to O within 2.65, 2.35 and 2.5 Å, and to H within 2.45, 2.2 and 2.25, and H to O within 1.3.", "film's_making": "The film is modelled by 8 cubic, periodic and stoichiometric cells of 162 atoms, with no surface and no hydrogen of their own. A learned potential cooled each from a melt, at 30 K/ps from 1,900 to 700 K, at no pressure. Most compositions were cooled more slowly, but those like this one then tend to crystallise. r²SCAN relaxed the cells to zero pressure, though a cube keeps a shear stress of about 1 GPa, and aged them: it put a vacancy (neutral, and +2) or a proton at each O, or a hydride beside each metal atom, relaxed, undid that and relaxed again, and kept any form that was over 0.04 eV lower with no O–O or metal–metal bond. A wider search can still find lower ones. A sputtered or ALD film isn't made so, and its structure may differ.", "known_errors": "Such a form is almost never the stable one, and many sites have none. Of about 2,100, 99% lay over the mean of the two neighbouring charges in HSE06, and a neutral H atom by 1.7 to 3.2 eV. In eight small radicals in r²SCAN, each element's largest principal values were on average within 3% of those of PySCF with all electrons. In another, whose spin lies in a p orbital of O, r²SCAN's isotropic part there was 50% too large, and HSE06's 4%. At a Zn with spin in its d shell, the core's term that is left out can exceed the isotropic coupling. In six defects' cells in r²SCAN, four k-points moved the largest isotropic coupling by at most 3%, though in three the gap closed, so a larger cell, which wasn't tried, might not hold the electron so. LAK's and HSE06's values are at r²SCAN's structure, and would differ at their own. No second code has repeated a film.", "lab_check": "Against the largest principal values at ten nuclei, of interstitial Zn in ZnSe, H in CaF₂, muonium in MgO and the radicals ZnH, GaO and InO, HSE06's median miss was 5%, with eight within 30%, which passes our bars of 15% and three quarters. r²SCAN's was 5%, and LAK's 6%. But the only Ga and In among them, in GaO and InO, were 46 and 68% too small in HSE06, 30 and 44% in r²SCAN, and 10 and 12% in LAK. We found no measured coupling of a vacancy, or in a film.", "series": "Hyperfine couplings: oxygen vacancies in amorphous In–Ga–Zn oxide (In:Ga:Zn = 1:1:2)", "cell": {"name": "cell 2, site 153, from a later search", "atoms_with_no_defect": "In18 Ga18 Zn36 O90", "side_Å": 12.79, "film's_density_g/cm³": 5.67}, "charge": "+1", "metals_about_the_vacant_site_in_the_perfect_film": "InGaZn2", "about_this_form": ["In r²SCAN this form's highest filled level lies over the conduction edge or within 0.6 eV of it, so in a larger cell the band may take its electrons."], "electrons": "one more than O²⁻, OH⁻, H⁻ and H₂ need", "spin's_spread": {"r²SCAN": 0.067, "LAK": 0.064, "HSE06": 0.057}, "atom_with_the_most_spin_in_its_sphere": {"r²SCAN": "Ga 27", "LAK": "Ga 27", "HSE06": "Ga 27"}, "nuclei,_which_are_any_H_and_the_atoms_with_the_most_spin_or_contact_density": [{"nucleus": "⁶⁹Ga of atom 27", "neighbours": "O at 1.81, 1.83 and 1.87 Å; nearest metal Zn at 2.77 Å", "from_the_defect_Å": 1.87, "in_the_perfect_film": "O at 1.81, 1.84, 1.87 and 1.89 Å; nearest metal Zn at 2.93 Å", "moved_from_there_Å": 0.14, "spin_in_s,_p_and_d": {"r²SCAN": "0.053 0.075 0.013", "LAK": "0.054 0.077 0.012", "HSE06": "0.054 0.079 0.015"}, "isotropic_coupling_MHz": {"r²SCAN": 1004, "LAK": 1036, "HSE06": 1015}, "principal_values_MHz": {"r²SCAN": [950, 953, 1110], "LAK": [976, 979, 1153], "HSE06": [957, 960, 1127]}}, {"nucleus": "¹⁷O of atom 106", "neighbours_(and_how_many_O_each_metal_has)": "Ga at 1.81 Å (3 O), Zn at 1.94 Å (4 O), Zn at 1.96 Å (4 O)", "from_the_defect_Å": 3.23, "in_the_perfect_film": "Ga at 1.81 Å (4 O), Zn at 1.93 Å (4 O), Zn at 1.96 Å (4 O)", "moved_from_there_Å": 0.09, "spin_in_s,_p_and_d": {"r²SCAN": "0.003 0.063 0.000", "LAK": "0.003 0.065 0.000", "HSE06": "0.003 0.060 0.000"}, "isotropic_coupling_MHz": {"r²SCAN": -25.3, "HSE06": -23.5}, "principal_values_MHz": {"r²SCAN": [-12.4, -12.7, -50.8], "LAK": [-15.2, -15.7, -52.5], "HSE06": [-11.0, -11.1, -48.4]}}, {"nucleus": "¹⁷O of atom 97", "neighbours_(and_how_many_O_each_metal_has)": "Ga at 1.83 Å (3 O), Zn at 1.95 Å (4 O), Zn at 1.97 Å (4 O)", "from_the_defect_Å": 2.77, "in_the_perfect_film": "Ga at 1.84 Å (4 O), Zn at 1.92 Å (4 O), Zn at 1.95 Å (4 O)", "moved_from_there_Å": 0.12, "spin_in_s,_p_and_d": {"r²SCAN": "0.005 0.057 0.000", "LAK": "0.005 0.058 0.000", "HSE06": "0.006 0.057 0.000"}, "isotropic_coupling_MHz": {"r²SCAN": -48.7, "LAK": -49.9, "HSE06": -49.3}, "principal_values_MHz": {"r²SCAN": [-37.0, -37.2, -71.8], "LAK": [-38.7, -39.0, -71.8], "HSE06": [-37.3, -37.6, -72.9]}}, {"nucleus": "⁶⁷Zn of atom 40", "neighbours": "O at 1.89, 1.95 and 1.96 Å; nearest metal Ga at 2.77 Å", "from_the_defect_Å": 1.9, "in_the_perfect_film": "O at 1.89, 1.97, 2.02 and 2.03 Å; nearest metal Ga at 2.79 Å", "moved_from_there_Å": 0.16, "spin_in_s,_p_and_d": {"r²SCAN": "0.009 0.021 0.018", "LAK": "0.008 0.022 0.018", "HSE06": "0.012 0.024 0.016"}, "isotropic_coupling_MHz": {"r²SCAN": 40.8, "LAK": 34.5, "HSE06": 49.5}, "principal_values_MHz": {"r²SCAN": [33.8, 35.4, 53.1], "LAK": [26.9, 28.6, 48.1], "HSE06": [42.4, 43.8, 62.2]}}, {"nucleus": "¹¹⁵In of atom 8", "neighbours": "O at 2.09, 2.15, 2.18, 2.25 and 2.28 Å; nearest metal Zn at 2.80 Å", "from_the_defect_Å": 2.13, "in_the_perfect_film": "O at 2.04, 2.10, 2.15, 2.21 and 2.23 Å; nearest metal Zn at 2.92 Å", "moved_from_there_Å": 0.41, "spin_in_s,_p_and_d": {"r²SCAN": "0.007 0.010 0.007", "LAK": "0.004 0.010 0.007", "HSE06": "0.008 0.012 0.007"}, "isotropic_coupling_MHz": {"r²SCAN": 202, "LAK": 130, "HSE06": 221}, "principal_values_MHz": {"r²SCAN": [182, 185, 238], "LAK": [109, 113, 168], "HSE06": [199, 202, 262]}}, {"nucleus": "⁶⁹Ga of atom 29", "neighbours": "O at 1.83, 1.84, 1.87 and 1.95 Å; nearest metal Zn at 2.81 Å", "from_the_defect_Å": 4.54, "in_the_perfect_film": "O at 1.81, 1.85, 1.89 and 1.90 Å; nearest metal Zn at 2.83 Å", "moved_from_there_Å": 0.13, "spin_in_s,_p_and_d": {"r²SCAN": "0.006 0.004 0.000", "LAK": "0.005 0.004 0.000", "HSE06": "0.005 0.004 0.000"}, "isotropic_coupling_MHz": {"r²SCAN": 114, "LAK": 107, "HSE06": 100}, "principal_values_MHz": {"r²SCAN": [111, 111, 119], "LAK": [104, 104, 113], "HSE06": [97, 97, 105]}}], "ESR_pattern's_standard_deviation_mT": {"whole": {"r²SCAN": 45.8, "LAK": 44.0, "HSE06": 46.9}, "without_the_nucleus_that_adds_most": {"r²SCAN": 21.8, "LAK": 14.6, "HSE06": 23.4}}, "run_times": ["r²SCAN single point with spin, and hyperfine couplings, in VASP (161 atoms): 1,844 s on 16 vCPUs (Intel Xeon).", "LAK single point with spin, and hyperfine couplings, in VASP (161 atoms): 2,097 s on 16 vCPUs (AMD EPYC).", "HSE06 single point with spin, and hyperfine couplings, in VASP (161 atoms): 4,401 s on 32 vCPUs (AMD EPYC)."]}